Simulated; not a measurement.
{"formula": "PdAl2", "space_group": "Fm-3m", "property": "plasma frequency and Fermi velocity", "method": {"name": "r²SCAN", "program": "The DFT code and BoltzTraP2 26.3.1", "known_error": "In our tests on 28 metals, its plasma frequencies missed the measured ones by 13% in the median and were mostly too high, most of all in the magnets Fe and FeSn, at 1.7 and 2.6 times the measured."}, "notes": ["BoltzTraP2 interpolated the bands from 145 irreducible k-points. The sums over the Fermi surface are at 300 K, without spin–orbit coupling. The plasma frequency is Drude's, unscreened. All electrons are taken to have one mean free path λ, which isn't calculated. Correlations that make electrons heavier are left out."], "structure": {"cell": {"a": 5.902}, "sites": [["Pd", "4a", 0, 0, 0], ["Al", "8c", 0.25, 0.25, 0.25]], "relaxed_in": "r²SCAN", "starting_structure": "a calculated one from the Materials Project"}, "values": {"plasma_frequency_eV": 8.55, "rms_fermi_velocity_1e5_m_per_s": 11.4, "resistivity_times_mean_free_path_1e-16_ohm_m2": 7.85}, "ground_state": {"method": "r²SCAN", "program": "dft", "energy_above_hull_meV_per_atom": 39, "magnetic_order": "none"}, "run_times": {"this_property": ["r²SCAN single point with band energies, 3 runs (3 atoms, 1,024 k-points): from 2 s (bands at 145 k-points) to 4 s (bands at 320 k-points) on 4 vCPUs (AMD EPYC), summing to 9 s.", "BoltzTraP2, band interpolation and Boltzmann transport, 2 runs (3 atoms, 3 bands): 7 s (56 irreducible k-points) and 8 s (145 irreducible k-points) on 4 vCPUs (AMD EPYC).", "Together these used 96 vCPU-seconds."]}}